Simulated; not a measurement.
{"formula": "VOF3", "space_group": "P2_1/c", "property": "electronic permittivity and Born charges", "method": {"name": "HSE06 perturbation theory, with the ions held, on the structure from r²SCAN+rVV10", "program": "dft", "known_error": "In our tests of HSE06 on 19 crystals without moments, the electronic permittivity was typically 2% from the measured one, and at worst 35% too low."}, "notes": ["The indices and the reflectance, at normal incidence, hold well below the gap and above the vibrations, and the polarisability is by Clausius and Mossotti's relation. A single permittivity is a mean over directions, and the single index and the reflectance follow from the mean electronic permittivity. The principal indices are listed lowest first, and the birefringence is their spread.", "Tensors have x along a and y in the plane of a and b, and a Born tensor is that of the atom at its site's listed position, with a row for each direction of the field. An element's sites are numbered in the structure's order.", "The structure's stability wasn't tested in HSE06.", "The remaining notes are on the crystal's structure and ground state.", "In our tests on thirteen oxides of pentavalent V, the gap in r²SCAN was from 13% narrower than the measured one to 30% wider, and more often wider."], "structure": {"cell": {"a": 5.484, "b": 4.991, "c": 9.255, "beta": 91.19}, "sites": [["V", "4e", 0.1745, 0.0836, 0.3758], ["O", "4e", 0.3029, 0.1664, 0.9406], ["F", "4e", 0.0478, 0.2066, 0.2102], ["F", "4e", 0.1537, 0.6365, 0.0458], ["F", "4e", 0.4105, 0.6105, 0.8146]], "relaxed_in": "r²SCAN+rVV10", "starting_structure": "a measured one from the Crystallography Open Database"}, "values": {"electronic_permittivity": 2.5, "refractive_index": 1.58, "principal_refractive_indices": [1.562, 1.586, 1.599], "birefringence": 0.037, "reflectance_below_the_gap": 0.051, "electronic_polarisability_Å3_per_formula_unit": 5.05, "electronic_permittivity_tensor": [[2.44, 0, -0.01], [0, 2.52, 0], [-0.01, 0, 2.56]], "born_charges_e": [{"site": "V", "mean": 3.76, "tensor": [[3.56, 0.03, -0.2], [-0.05, 3.54, -0.27], [-0.16, 0.18, 4.19]]}, {"site": "O", "mean": -0.73, "tensor": [[-0.55, 0.42, -0.19], [0.41, -1.07, 0.33], [-0.18, 0.38, -0.57]]}, {"site": "F1", "mean": -1.08, "tensor": [[-0.72, 0.35, -0.51], [0.34, -0.88, 0.59], [-0.57, 0.63, -1.64]]}, {"site": "F2", "mean": -1.07, "tensor": [[-1.15, 0.12, 0.55], [0.11, -0.72, -0.51], [0.58, -0.39, -1.35]]}, {"site": "F3", "mean": -0.88, "tensor": [[-1.14, -0.57, 0.35], [-0.62, -0.87, 0.25], [0.33, 0.3, -0.63]]}]}, "ground_state": {"method": "r²SCAN+rVV10", "program": "dft", "energy_above_hull_meV_per_atom": 0, "magnetic_order": "none"}, "notes_on_the_results": {"notes": ["Light that passes straight through the layers has indices of 1.586 and 1.599, which differ by 0.012."]}, "run_times": {"this_property": ["HSE06 single point (20 atoms, 12 k-points): 34 s on 16 vCPUs (AMD EPYC).", "HSE06 DFPT permittivity and Born charges with their ground state (20 atoms, 12 k-points): 3.6 min on 16 vCPUs (AMD EPYC).", "Together these used 67 vCPU-minutes."]}}